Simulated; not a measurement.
{"property": "binding of a point defect to a dislocation", "host": "AlSb", "host_structure": "zinc-blende", "dislocation": "30° Shockley partial", "burgers_vector": "1/6⟨112⟩, 2.52 Å long", "line": "⟨110⟩", "glide_plane": "{111}", "core": "Sb core", "form": "glide set, with its core atoms paired along the line", "defect": "Ti in place of Al", "series": ["Substitutes for Al, and its vacancy, at the 30° Shockley partial (Sb core) in AlSb, by defect", "Ti in place of Al at the dislocations of AlSb, by dislocation"], "definition": "The defect's energy in the perfect crystal less that at its best place found at the core, each over the same cell without it, so that a positive value means attraction. The defect is defined by the atoms added and removed, and may take any shape. The main value has the Fermi level at the middle of each method's own gap, and on each side the charge that HSE06 makes stable there, among those found. The cores' own bands keep their filling.", "cell": "A periodic cell of 576 atoms, 17.5 Å long along the line, has two straight dislocations of opposite sign, joined by a ribbon of intrinsic stacking fault. Each lies 21 Å from the nearest other, and the cell was strained to cancel its mean stress, except along the line. The two cores are chemically unlike, and can carry opposite charges, which shifts each one's electrostatic potential. One dislocation takes the defect.", "method": "Plane-wave PAW DFT in our DFT code, at 0 K, with no vibrations or spin–orbit coupling. Every run has a cutoff of 330 eV (the middle of its fade, and below the program's default for many elements), with our DFT code's larger frozen core for Sb, and Gaussian smearing of 0.01 eV. r²SCAN relaxed the structures, at its own lattice. The values in HSE06 and a dielectric-dependent r²SCAN hybrid (9.7% exact exchange, which is 1/ε∞ in r²SCAN) are single points on those. Each supercell's energy follows our DFT code's search for lower electronic states, magnetic ones included. The reference is a perfect supercell of 576 atoms with the same length along the line. Forces are under 0.02 eV/Å, at the k-point (¼, ¼, ¼). Charged cells have Kumagai and Oba's correction, with r²SCAN's static permittivity (a mean of 11.6), and the two cells are aligned by the potential at the atoms farthest from the cores. A charge counts only where our own test finds its carriers bound to the defect, and not spread through the cell or along a core. A carrier that only a hybrid's own relaxation would trap is missed.", "search": "At the core the learned potential PET-MAD made 68 relaxations, from unlike sites and from random leaps. At each charge of the main search another learned potential relaxed 48 starts. DFT relaxed 27 structures: the lowest of those and some sites picked for their strain or bonding, and at other charges its own lowest and some with a bond opened. The perfect crystal was searched likewise, with 6 in DFT. At the charge −1 at the core, HSE06 was also run on a structure of higher spin (4 Sb at 2.75–2.78 Å, 2.1 Å from the core's middle), which in r²SCAN has 2 μB and lies 0.14 eV above the best. Each hybrid that ran at that charge takes the lower of the two, which in HSE06 is that structure.", "known_errors": "This kind of calculation missed its small check against measurements. In Si, r²SCAN binds neutral O 44% and neutral B 90% more strongly than measured, and neutral Au 53% more weakly, though measurements average over sites. A weaker check of sites, mostly against images of nitride alloys, passed with 9 of 10: in eight cases in GaN, AlN and diamond (four from one experiment) r²SCAN puts the solute on the observed side of the core, as its size alone would, and in GaN it picks the dislocation that gathers more Al, but not the one that gathers more Mg. Binding energies in other hosts, and the charge levels, are unchecked. In 15 repeats, a cell with 1.8 times the atoms changed r²SCAN's binding by 0.025 eV (3%) on average, and by up to 0.08 eV (20%) for a charged dopant in GaAs. In 5, a longer line changed it by 0.016 eV (1%) on average. In 29 random cases, two searches from different seeds, one twice as wide and neither with exchanges of atoms, gave main values within 0.05 eV in 25. For a vacancy and an interstitial in SiC they differed by 0.6 and 0.7 eV (19 and 66%). In 6 cases the energy at some charge differed by over 0.1 eV, so the other charges and the levels are less sure. On 67 bindings in 14 semiconductors, r²SCAN in VASP differed by 0.024 eV (2%) on average, and at most by 0.18 eV (43%), for Cu in InP. That leaves out five in which VASP ended in another spin state, and those in which it gave no value. In 58 tests of r²SCAN, PBEsol and RPBE on small cells, these settings gave forces within 0.5% of those at 600 eV with the default cores.", "doubts": ["A charged defect's binding here includes the electrostatic potential of a charged line, which depends on the distance to the other core, and in a real crystal on its screening.", "Some of these results are doubtful; see the notes after them."], "charge": {"at_the_core": -2, "in_the_perfect_crystal": 0}, "binding_energy_eV": {"r²SCAN": 0.76, "HSE06": 0.63, "dielectric-dependent r²SCAN hybrid": 0.71}, "agreement": "All find attraction. They span 0.13 eV, or 19% of their mean size.", "by_charge": {"+1": {"r²SCAN at the core": "leaves holes in a band", "r²SCAN in the perfect crystal": "4 Sb at 2.70 Å, 0.0 μB"}, "0": {"r²SCAN at the core": "4 Sb at 2.75–2.76 Å, 1.0 μB", "r²SCAN in the perfect crystal": "4 Sb at 2.73 Å, 1.0 μB", "binding_eV": {"r²SCAN": 0.37, "HSE06": 0.36}}, "−1": {"r²SCAN at the core": "5 Sb at 2.60–3.09 Å, 0.0 μB", "r²SCAN in the perfect crystal": "4 Sb at 2.75 Å, 2.0 μB", "binding_eV": {"r²SCAN": 0.76, "HSE06": 0.6}}, "−2": {"r²SCAN at the core": "5 Sb at 2.74–3.09 Å, 1.0 μB", "r²SCAN in the perfect crystal": "not calculated"}, "−3": {"r²SCAN at the core": "5 Sb at 2.74–3.08 Å, 2.0 μB, but not stable while the clean core is neutral, so the core itself may hold these carriers", "r²SCAN in the perfect crystal": "not calculated"}}, "charge_levels": {"about": "Transitions between the charges that count, in eV above the perfect crystal's valence edge, so with no shallow, hydrogen-like ones. HSE06 has only the charges that r²SCAN makes stable, or nearly so, in or near its gap, at the core or in the crystal. The core's are given only within the window in which the clean core stays neutral, as judged by the clean array's bands and by opening a bond to trap two carriers.", "r²SCAN": {"crystal's_gap": 1.52, "in_the_perfect_crystal": {"+1/0": 0.21, "0/−1": 0.82}, "window": [0.14, 0.78], "at_the_core": {"0/−1": 0.43, "−1/−2": 0.69}, "binding_eV_with_the_Fermi_level_at_the_window's_ends": [0.29, 0.81]}, "HSE06": {"crystal's_gap": 1.79, "in_the_perfect_crystal": {"+1/0": 0.06, "0/−1": 0.9}, "window": [0.14, 1.01], "at_the_core": {"0/−1": 0.66, "−1/−2": 0.86}, "binding_eV_with_the_Fermi_level_at_the_window's_ends": [0.36, 0.75]}}, "by_place": {"about": "r²SCAN's binding at each unlike place that it relaxed, with the charge 0 there and in the perfect crystal.", "columns": ["x from the core's middle (Å)", "y", "the clean site's volume (% over the crystal's)", "nearest atoms", "binding (eV)"], "rows": [[-2.4, 0.1, 6.5, "4 Sb at 2.75–2.76 Å", 0.37], [2.1, 0.1, 7.0, "4 Sb at 2.74–2.77 Å", 0.36], [0.5, 3.4, 3.2, "4 Sb at 2.71–2.80 Å", 0.24], [0.5, 3.5, 5.0, "4 Sb at 2.72–2.80 Å", 0.24], [2.4, 0.2, -0.9, "4 Sb at 2.71–2.76 Å", 0.13], [-2.0, -0.2, 6.5, "5 Sb at 2.62–3.05 Å", 0.13], [-9.6, 10.8, 0.1, "4 Sb at 2.73–2.74 Å", 0.0, "between the dislocations"], [1.1, -7.4, -2.6, "4 Sb at 2.69–2.72 Å", -0.01]]}, "structures_in_r²SCAN": {"about": "Of the main states. Atoms are given in Å from the guest, with z along the line, and at the core y normal to {111}. The crystal's nearest neighbours are 2.68 Å apart. A Löwdin charge depends on its basis, and suits only a comparison of the two places.", "clean_core": {"period_ang": 8.74, "in_8.74_ang_of_line": {"rings_of_3_4_5_or_7_atoms": {"5": 3}, "atoms_without_their_four_usual_neighbours": {"Sb bonded to 3 Al and 1 Sb": 2}}, "shortest_and_longest_bonds_ang": {"Al–Sb": [2.63, 2.77], "Sb–Sb": [2.93, 2.93]}, "least_and_greatest_bond_angle_deg": [92, 124]}, "at_the_core": {"ang_from_the_core's_middle": 1.7, "side": "level with its middle", "clean_site's_Voronoi_volume_percent_over_the_crystal's": 7.0, "clean_site's_neighbours": {"Sb": 4}, "electron's_potential_energy_at_the_clean_site_over_the_far_atoms'_eV": -0.37, "nearest_atoms": "5 Sb at 2.74–3.09 Å", "ang_off_its_site": 0.73, "host_atoms_that_moved_over_0.3_bonds": 2, "Lowdin_charge_e": 0.85, "moment_added_to_the_cell_muB": 1.0, "guest's_Hirshfeld_moment_muB": 1.02, "charge_correction_eV": 0.23, "atoms": ["Ti 0.00 0.00 0.00", "Sb 1.92 -0.66 -1.84", "Sb -1.97 -0.91 1.73", "Sb 0.10 2.78 -0.17", "Sb 1.64 -0.72 2.32", "Sb -1.65 -0.71 -2.52", "Al 0.43 0.20 -3.93", "Al -1.89 -3.49 1.01", "Al 1.89 -3.33 -1.58", "Al -1.20 3.63 2.01", "Sb -0.58 -4.30 -1.23", "Al 2.65 3.72 0.03", "Al -4.33 0.22 1.43", "Al -1.21 3.76 -2.36", "Al 0.58 0.17 4.61", "Al 1.87 -3.35 2.77", "Al 4.36 0.24 -1.88", "Al 4.15 0.18 2.44"]}, "in_the_perfect_crystal": {"nearest_atoms": "4 Sb at 2.73 Å", "ang_off_its_site": 0.0, "host_atoms_that_moved_over_0.3_bonds": 0, "Lowdin_charge_e": 0.86, "moment_added_to_the_cell_muB": 1.0, "guest's_Hirshfeld_moment_muB": 1.0, "relaxation_volume_from_the_cell's_pressure_ang3": 6.2, "atoms": ["Ti 0.00 0.00 0.00", "Sb 1.31 -0.92 -2.22", "Sb -0.03 2.73 0.00", "Sb -2.58 -0.88 0.00", "Sb 1.30 -0.92 2.22", "Al -2.53 -3.57 0.00", "Al 0.00 0.00 -4.37", "Al 2.52 3.57 0.00", "Al 0.00 0.00 4.37", "Al 1.28 -3.59 -2.20", "Al -3.81 0.01 -2.19", "Al 1.28 -3.59 2.20", "Al 3.81 0.00 -2.20", "Al 3.81 0.00 2.20", "Al -1.27 3.60 -2.19", "Al -1.27 3.60 2.20", "Al -3.82 0.01 2.20"]}}, "notes_on_the_results": {"doubts": ["Atoms over two bonds from the defect moved by up to 1.6 Å, so the core has shifted or been rebuilt, and the value holds for one defect in each 17 Å of line."]}, "run_times": ["r²SCAN relaxation of the host alone in the dipole's cell, with a search for lower electronic states, in our DFT code (576 atoms): 37 s on one H100.", "a search of a defect's sites and shapes, with the learned potential PET-MAD, 2 runs (576 atoms): 135 to 166 s each on 16 vCPUs (AMD EPYC, Intel Xeon).", "r²SCAN relaxation of the defect in the dipole's cell, with a search for lower electronic states, in our DFT code, 27 runs (576 atoms): 66 to 307 s each on one H100.", "relaxations with a learned potential, and not DFT, 8 runs (576 atoms): 3 to 10 s each on one shared H100.", "r²SCAN relaxation of the host after the guest has left, in the dipole's cell, with a search for lower electronic states, in our DFT code, 6 runs (576 atoms): 45 to 59 s each on one H100.", "HSE06 single point of the defect in the dipole's cell, with a search for lower electronic states, in our DFT code, 6 runs (576 atoms): 155 to 581 s each on one H100.", "HSE06 single point of the host alone in the dipole's cell, with a search for lower electronic states, in our DFT code (576 atoms): 66 s on one H100.", "r²SCAN relaxation of carriers that the clean core traps, in the dipole's cell, with a search for lower electronic states, in our DFT code, 2 runs (576 atoms): 40 to 42 s each on one H100.", "HSE06 single point of carriers that the clean core traps, in the dipole's cell, with a search for lower electronic states, in our DFT code (576 atoms): 70 s on one H100.", "dielectric-dependent r²SCAN hybrid single point of the defect in the dipole's cell, with a search for lower electronic states, in our DFT code (576 atoms): 345 s on one H100.", "dielectric-dependent r²SCAN hybrid single point of the host alone in the dipole's cell, with a search for lower electronic states, in our DFT code (576 atoms): 89 s on one H100.", "r²SCAN relaxation of the host alone in the perfect supercell, with a search for lower electronic states, in our DFT code (576 atoms): 31 s on one H100.", "r²SCAN relaxation of the defect in the perfect supercell, with a search for lower electronic states, in our DFT code, 6 runs (576 atoms): 68 to 118 s each on one H100.", "HSE06 single point of the defect in the perfect supercell, with a search for lower electronic states, in our DFT code, 3 runs (576 atoms): 89 to 673 s each on one H100.", "HSE06 single point of the host alone in the perfect supercell, with a search for lower electronic states, in our DFT code (576 atoms): 67 s on one H100.", "dielectric-dependent r²SCAN hybrid single point of the defect in the perfect supercell, with a search for lower electronic states, in our DFT code (576 atoms): 400 s on one H100.", "dielectric-dependent r²SCAN hybrid single point of the host alone in the perfect supercell, with a search for lower electronic states, in our DFT code (576 atoms): 93 s on one H100."]}